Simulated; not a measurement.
{"formula": "Dy3SbO3", "space_group": "C2/m", "property": "large polarons", "method": {"name": "r²SCAN, by Fröhlich's model and Feynman's solution of it, from the band masses, the Born charges and the vibrations at Γ", "program": "our DFT code", "known_error": "In our tests on six simple semiconductors and halides, the electrons' coupling lay within 20% of the value that follows from measurements in five (listed by Devreese, arXiv:cond-mat/0004497) and was half of it in CuCl (whose measured phonon we took from memory), and holes, edges of d or f bands and compounds of Pb, Bi or Po weren't tested; none of those tests used our PAW files with 4f in the core."}, "notes": ["Spin–orbit coupling is left out. Where an edge is made of the levels of Sb, other than s levels, it can change that carrier's mass severalfold, and the other values change with the mass.", "With 4f held in the core, the band edges are those of the other electrons, and the real crystal may have a 4f level between them.", "Masses are in electron masses, at the polar phonons' energy from each band edge, and α is the Fröhlich coupling. The model leaves out short-range forces, which can trap a carrier whatever its α.", "Here k is in the reciprocal vectors of the cell that is given.", "The remaining notes are on the crystal's structure and ground state.", "Dy is calculated as trivalent, with its 4f electrons held in the core, so their moment and levels are left out. Its PAW file is pslibrary's, regenerated with an added f projector that was set by agreement with VASP.", "The ground state's values with spin–orbit coupling are our DFT code's without it, plus the changes that VASP finds in r²SCAN, since our DFT code can't add it with our PAW files that hold 4f electrons in the core."], "caution": "Some of these results are doubtful; see the notes after them.", "values": {"electron_frohlich_coupling": null, "electron_polaron_binding_meV": null, "electron_polaron_mass_m_e": null, "hole_frohlich_coupling": 1.45, "hole_polaron_binding_meV": 63, "hole_polaron_mass_m_e": 0.5, "mean_longitudinal_polar_phonon_meV": 41}, "structure": {"cell": {"a": 13.045, "b": 3.853, "c": 11.672, "beta": 118.55}, "sites": [["Dy", "4i", 0.1203, 0, 0.4414], ["Dy", "4i", 0.129, 0, 0.9001], ["Dy", "4i", 0.3442, 0, 0.7934], ["Sb", "4i", 0.3802, 0, 0.3189], ["O", "4i", 0.063, 0, 0.195], ["O", "4i", 0.3106, 0, 0.5908], ["O", "4i", 0.3376, 0, 0.9865]], "relaxed_in": "r²SCAN", "starting_structure": "a calculated one from the Materials Project"}, "ground_state": {"method": "r²SCAN", "program": "our DFT code", "energy_above_hull_meV_per_atom": 34, "magnetic_order_without_4f_moments": "none"}, "notes_on_the_results": {"notes": ["ε∞ is 8.05 and ε₀ is 24.5, and 1/ε∞ − 1/ε₀, as a mean over directions, is 0.0857. The longitudinal polar modes that screen most lie between 16 and 70 meV. One mean stands for them only roughly.", "Electrons, at a point near k = (1, 0.33, 0): the conductivity mass is 2.3, and α uses ⟨√m⟩² = 1.8. Summed over the polar modes, α is 2.20, and with a mean phonon of 42 meV the length √(ħ/2mω) is 7.1 Å. The polaron is bound by 95.1 meV, and its mass is 3.9. With the band's anisotropy, the coupling adds to the polaron's mass, to first order, as α = 2.61 would in a round band. By direction and band, the masses run from about 0.93 to 8.0 or more, so one mass stands for them only roughly. Many carriers would lie further from the edge than the band was followed, so the conductivity mass and the polaron's mass are rough. None of these numbers for the electrons counts as a value, since in r²SCAN another valley at a point near k = (0.6, 0.38, −0.69), or a flat stretch of the band, lies within 0.05 eV of their edge, and the model leaves that out.", "Holes, at the zone-boundary point k = (0, 0, 0.5): the conductivity mass is 0.32, and α uses ⟨√m⟩² = 0.69. Summed over the polar modes, α is 1.45, and with a mean phonon of 43 meV the length √(ħ/2mω) is 11.3 Å. The polaron is bound by 62.9 meV, and its mass is 0.50. With the band's anisotropy, the coupling adds to the polaron's mass, to first order, as α = 2.44 would in a round band. By direction and band, the masses run from about 0.12 to 7.7 or more, so one mass stands for them only roughly.", "Each band within 0.12 eV of an edge is calculated out to 0.4 Å⁻¹ from it, and interpolated smoothly between the calculated directions. The conductivity mass is from the carriers' mean squared speed in those bands, by Boltzmann's weights. Their kT is set to two fifths of the phonons' energy, so that a parabolic band's current would be carried at that energy.", "For the coupling and the range of masses, a band is taken as a parabola in each direction, which understates α and the polaron's mass where it flattens further out. Where it doesn't reach the phonons' energy, the parabola is fitted where it comes nearest to that, and is rough. In the coupling, a split-off band counts by its Boltzmann factor at 300 K, or is left out if it's over 0.04 eV away and flat in some direction. A polaron's mass is the conductivity mass times the factor that Feynman's whole solution gives for the ellipsoid that best fits its band.", "With so narrow a calculated gap, ε∞ and a light band's mass can be far off, and the polarons' values with them.", "The remaining notes are on the crystal's structure and ground state.", "At its size, the gap in r²SCAN is typically 20 to 40% too narrow, by our tests, and can be under half the real one."]}, "run_times": {"this_property": ["Our DFT code, r²SCAN DFPT Γ-point phonons, permittivity and Born charges with their ground state (14 atoms, 108 k-points, 1,152-point k-mesh for the field's response in a reduced basis): 23 min on 16 vCPUs (AMD EPYC).", "Our DFT code, r²SCAN single point with band energies, 2 runs (14 atoms, 108 k-points): 10 s (bands at 105 k-points) and 24 s (bands at 197 k-points) on 16 vCPUs.", "Our DFT code, r²SCAN single point with band energies, 3 runs (14 atoms, 108 k-points): from 29 s (bands at 1 k-point) to 33 s (bands at 15 k-points) on 4 vCPUs (Intel Xeon), summing to 91 s.", "Together these used 6.5 vCPU-hours."]}}